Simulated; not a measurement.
{"formula": "NaGaOSe", "space_group": "Pmc2_1", "property": "Bader charges", "method": {"name": "r²SCAN, with Bader's analysis of the density", "program": "our DFT code", "known_error": "In our tests on over 100 crystals, our DFT code's and VASP's mean charges of an element differed by 0.01 e in the median, and by about 0.3 e at most, in perchlorates, where our DFT code's match a calculation with all the electrons."}, "notes": ["A Bader charge is not an oxidation state: in a salt it's usually smaller, and in an alloy it also counts how the atoms share the space.", "Our own script averages the atoms' charges, and gives any maximum of the density on a bond between two like atoms of a non-metal or metalloid to those atoms.", "The remaining notes are on the crystal's structure and ground state.", "The gap in r²SCAN is typically 20 to 30% too narrow, by our tests."], "values": {"mean_charges_e": {"Na": 0.87, "Ga": 1.54, "O": -1.36, "Se": -1.04}, "mean_basin_volumes_Å3": {"Na": 9.7, "Ga": 11.6, "O": 18.1, "Se": 40.0}}, "structure": {"cell": {"a": 3.814, "b": 7.358, "c": 5.7}, "sites": [["Na", "2a", 0, 0.2226, 0], ["Ga", "2b", 0.5, 0.3855, 0.4085], ["O", "2b", 0.5, 0.4038, 0.082], ["Se", "2a", 0, 0.1982, 0.5059]], "relaxed_in": "r²SCAN", "starting_structure": "a calculated one from the Open Quantum Materials Database"}, "ground_state": {"method": "r²SCAN", "program": "our DFT code", "energy_above_hull_meV_per_atom": 9, "magnetic_order": "none"}, "run_times": {"this_property": ["Our DFT code, r²SCAN single point with Bader charges (8 atoms, 240 k-points): 22 s on 4 vCPUs (Intel Xeon)."]}}